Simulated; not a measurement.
{"series": "Loss of X from SiMeX3 as a radical, in the gas", "what_changes": "the ligand X", "about": "These values are gathered from the members' own records, and the series may have further members that aren't given here. A pair of members is compared in the methods that have both. The methods disagree on it if two put it in opposite orders, each by more than any stated margin, and it's otherwise too close to tell if one is within that margin. Signs are counted likewise. A percentage is null where the mean size is within the margin. Agreement between methods doesn't show that they're right.", "quantities": [{"quantity": "the reaction's enthalpy at 298 K, in kJ/mol", "methods_and_checks": ["Single points, in Gaussian bases, on PBE0-D3(BJ) structures, with shared vibrational and spin–orbit terms. CCSD(T) is in a triple-zeta basis, with MP2's correction to quadruple zeta. A member may never have been made. The check that follows covers only the members that are marked as within it. On 36 measured main-group bond enthalpies (nearly all to H, halogens or alkyls, and none of them to Ga or In), ωB97M-V is off by a mean of 10 kJ/mol (3.1%), and passes the marks that were set beforehand."], "members": [{"member": "SiH3Me (X = H)", "note": "It's within the check.", "ωB97M-V": 390.9, "PBE0-D3(BJ)": 368.0, "r²SCAN-D4": 369.2, "ωB97M(2)": 389.9, "CCSD(T)": 387.6}, {"member": "SiMeF3 (X = F)", "note": "It's within the check.", "ωB97M-V": 686.5, "PBE0-D3(BJ)": 658.4, "r²SCAN-D4": 669.1, "ωB97M(2)": 682.3, "CCSD(T)": 689.4}, {"member": "SiMeCl3 (X = Cl)", "note": "It's within the check.", "ωB97M-V": 475.6, "PBE0-D3(BJ)": 456.6, "r²SCAN-D4": 455.7, "ωB97M(2)": 470.9, "CCSD(T)": 464.1}, {"member": "SiMe(NH2)3 (X = NH2, amido)", "ωB97M-V": 474.5, "PBE0-D3(BJ)": 447.3, "r²SCAN-D4": 437.6, "ωB97M(2)": 473.9, "CCSD(T)": 466.6}, {"member": "SiMe(NMe2)3 (X = NMe2, dimethylamido)", "ωB97M-V": 416.4, "PBE0-D3(BJ)": 385.3, "r²SCAN-D4": 369.1, "ωB97M(2)": 415.4, "CCSD(T)": 411.8}, {"member": "SiMe(OH)3 (X = OH, hydroxo)", "ωB97M-V": 570.9, "PBE0-D3(BJ)": 542.9, "r²SCAN-D4": 542.7, "ωB97M(2)": 569.8, "CCSD(T)": 569.5}, {"member": "SiMe(OMe)3 (X = OMe, methoxo)", "ωB97M-V": 512.7, "PBE0-D3(BJ)": 478.7, "r²SCAN-D4": 475.1, "ωB97M(2)": 513.0, "CCSD(T)": 517.6}], "agreement": {"margin": 4.0, "all methods": {"on_each_member's_sign": {"agree": 7, "disagree": 0}, "on_each_pair's_order": {"agree": 19, "disagree": 0, "too_close_to_tell": 2}}, "PBE0-D3(BJ) against ωB97M-V": {"on_each_member's_sign": {"agree": 7, "disagree": 0}, "on_each_pair's_order": {"agree": 20, "disagree": 0, "too_close_to_tell": 1}, "mean_difference": -27.2, "mean_absolute_difference_as_percent_of_the_mean_size": 5.4, "mean_absolute_difference_in_changes_between_members_as_percent_of_their_mean_size": 5.0}, "r²SCAN-D4 against ωB97M-V": {"on_each_member's_sign": {"agree": 7, "disagree": 0}, "on_each_pair's_order": {"agree": 19, "disagree": 0, "too_close_to_tell": 2}, "mean_difference": -29.9, "mean_absolute_difference_as_percent_of_the_mean_size": 5.9, "mean_absolute_difference_in_changes_between_members_as_percent_of_their_mean_size": 11.4}, "ωB97M(2) against ωB97M-V": {"on_each_member's_sign": {"agree": 7, "disagree": 0}, "on_each_pair's_order": {"agree": 20, "disagree": 0, "too_close_to_tell": 1}, "mean_difference": -1.76, "mean_absolute_difference_as_percent_of_the_mean_size": 0.4, "mean_absolute_difference_in_changes_between_members_as_percent_of_their_mean_size": 1.8}, "CCSD(T) against ωB97M-V": {"on_each_member's_sign": {"agree": 7, "disagree": 0}, "on_each_pair's_order": {"agree": 20, "disagree": 0, "too_close_to_tell": 1}, "mean_difference": -2.99, "mean_absolute_difference_as_percent_of_the_mean_size": 1.0, "mean_absolute_difference_in_changes_between_members_as_percent_of_their_mean_size": 6.0}}}, {"quantity": "the length of the bond that breaks, in Å", "methods_and_checks": ["Relaxed in PBE0-D3(BJ), in the DFT code. On 33 measured gas-phase bond lengths, PBE0-D3(BJ) is off by a mean of 0.009 Å (0.5%), and passes the marks that were set beforehand."], "members": [{"member": "SiH3Me (X = H)", "PBE0-D3(BJ)": 1.487}, {"member": "SiMeF3 (X = F)", "PBE0-D3(BJ)": 1.579}, {"member": "SiMeCl3 (X = Cl)", "PBE0-D3(BJ)": 2.04}, {"member": "SiMe(NH2)3 (X = NH2, amido)", "PBE0-D3(BJ)": 1.723}, {"member": "SiMe(NMe2)3 (X = NMe2, dimethylamido)", "PBE0-D3(BJ)": 1.723}, {"member": "SiMe(OH)3 (X = OH, hydroxo)", "PBE0-D3(BJ)": 1.648}, {"member": "SiMe(OMe)3 (X = OMe, methoxo)", "PBE0-D3(BJ)": 1.642}]}]}